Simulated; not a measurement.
{"formula": "Ba2CaAl2Ge2", "space_group": "Immm", "property": "plasma frequency and Fermi velocity", "method": {"name": "r²SCAN", "program": "The DFT code and BoltzTraP2 26.3.1", "known_error": "In our tests on 28 metals, its plasma frequencies missed the measured ones by 13% in the median and were mostly too high, most of all in the magnets Fe and FeSn, at 1.7 and 2.6 times the measured."}, "notes": ["BoltzTraP2 interpolated the bands from 477 irreducible k-points. The sums over the Fermi surface are at 300 K, without spin–orbit coupling. The plasma frequency is Drude's, unscreened. All electrons are taken to have one mean free path λ, which isn't calculated. Correlations that make electrons heavier are left out."], "structure": {"cell": {"a": 4.256, "b": 4.875, "c": 20.006}, "sites": [["Ba", "4i", 0, 0, 0.183], ["Ca", "2b", 0, 0.5, 0.5], ["Al", "4j", 0.5, 0, 0.4378], ["Ge", "4i", 0, 0, 0.3689]], "relaxed_in": "r²SCAN", "starting_structure": "a calculated one from the Open Quantum Materials Database"}, "values": {"plasma_frequency_eV": 2.1, "rms_fermi_velocity_1e5_m_per_s": 4.14, "resistivity_times_mean_free_path_1e-16_ohm_m2": 47.4, "lowest_plasma_frequency_eV": 0.67, "highest_plasma_frequency_eV": 2.89, "resistivity_times_mean_free_path_along_best_axis_1e-16_ohm_m2": 25.4, "resistivity_times_mean_free_path_along_worst_axis_1e-16_ohm_m2": 391}, "ground_state": {"method": "r²SCAN", "program": "dft", "energy_above_hull_meV_per_atom": 33, "magnetic_order": "none"}, "notes_on_the_results": {"notes": ["The plasma frequency is 2.89 eV along a, 2.11 along b and 0.67 along c, with a root mean square of 2.10. On their own k-mesh, these sums have 0.29 states per eV and atom at the Fermi level.", "The resistivity times λ is 25.4 × 10⁻¹⁶ Ω m² along a, 46.8 along b and 391 along c, with a harmonic mean of 47.4."]}, "run_times": {"this_property": ["r²SCAN single point with band energies (7 atoms, 200 k-points, bands at 73 k-points): 13 s on 4 vCPUs (AMD EPYC).", "r²SCAN single point with band energies, 4 runs (7 atoms, 200 k-points): from 8 s (bands at 186 k-points) to 9 s (bands at 477 k-points) on 16 vCPUs (AMD EPYC), summing to 34 s.", "BoltzTraP2, band interpolation and Boltzmann transport, 3 runs (7 atoms, 3 bands): from 2 s (186 irreducible k-points) to 3 s (477 irreducible k-points) on 4 vCPUs (AMD EPYC), summing to 8 s.", "Together these used 10 vCPU-minutes."]}}